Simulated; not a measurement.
{"formula": "VPd6Zn5", "space_group": "Cmmm", "property": "plasma frequency and Fermi velocity", "method": {"name": "r²SCAN", "program": "The DFT code and BoltzTraP2 26.3.1", "known_error": "In our tests on 28 metals, its plasma frequencies missed the measured ones by 13% in the median and were mostly too high, most of all in the magnets Fe and FeSn, at 1.7 and 2.6 times the measured."}, "notes": ["BoltzTraP2 interpolated the bands from 10676 irreducible k-points. The sums over the Fermi surface are at 300 K, without spin–orbit coupling, averaged over magnetic domains. The plasma frequency is Drude's, unscreened. All electrons are taken to have one mean free path λ, which isn't calculated. Correlations that make electrons heavier are left out.", "These are the figures of the magnetic order that is given, and can change much with that order.", "The remaining notes are on the crystal's structure and ground state.", "r²SCAN can give a metal moments that are too large, or that the real one lacks, and can choose the wrong order."], "values": {"plasma_frequency_eV": 3.13, "rms_fermi_velocity_1e5_m_per_s": 4.07, "resistivity_times_mean_free_path_1e-16_ohm_m2": 22.3, "lowest_plasma_frequency_eV": 2.57, "highest_plasma_frequency_eV": 3.6, "resistivity_times_mean_free_path_along_best_axis_1e-16_ohm_m2": 16.9, "resistivity_times_mean_free_path_along_worst_axis_1e-16_ohm_m2": 32.4}, "structure": {"cell": {"a": 4.053, "b": 12.214, "c": 6.849}, "sites": [["V", "2a", 0, 0, 0], ["Pd", "4l", 0, 0.5, 0.2543], ["Pd", "8n", 0, 0.168, 0.2535], ["Zn", "2d", 0, 0, 0.5], ["Zn", "4i", 0, 0.3352, 0], ["Zn", "4j", 0, 0.3354, 0.5]], "relaxed_in": "r²SCAN", "starting_structure": "a calculated one from the Alexandria database"}, "ground_state": {"method": "r²SCAN", "program": "dft", "energy_above_hull_meV_per_atom": 32, "magnetic_order": "antiferromagnetic"}, "notes_on_the_results": {"notes": ["The plasma frequency is 3.60 eV along c, 3.12 along a and 2.57 along b, with a root mean square of 3.13. On their own k-mesh, these sums have 0.32 states per eV and atom at the Fermi level.", "The resistivity times λ is 16.9 × 10⁻¹⁶ Ω m² along c, 22.4 along a and 32.4 along b, with a harmonic mean of 22.3."]}, "run_times": {"this_property": ["r²SCAN single point with band energies, 69 runs (24 atoms, 270 k-points, spin-polarised): from 94 s (bands at 274 k-points) to 7.2 min (bands at 289 k-points) on 16 vCPUs, summing to 4.6 h.", "BoltzTraP2, band interpolation and Boltzmann transport, 4 runs (24 atoms, 20 bands): from 3 s (76 irreducible k-points) to 13 s (1,370 irreducible k-points) on 4 vCPUs (AMD EPYC), summing to 27 s.", "BoltzTraP2, band interpolation and Boltzmann transport, 2 runs (24 atoms, 20 bands): 43 s (3,732 irreducible k-points) and 5.2 min (10,676 irreducible k-points) on 32 vCPUs (AMD EPYC).", "Together these used 76 vCPU-hours."]}}